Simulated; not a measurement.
{"formula": "Nb3Fe8Al", "space_group": "P3m1", "property": "relaxed structure and formation energy", "method": {"name": "r²SCAN", "program": "dft", "known_error": "On magnetic metals in our tests, it missed measured formation enthalpies by 0.08 eV per atom and volumes by 2% on average. Its competing phases and elements may have used any of our builds. Put on one zero, their energies agreed within 0.13 meV per atom in nine of ten, but about one magnetic run in fifty ended in another state."}, "notes": ["A learned potential took the relaxation's first steps, and DFT finished it. No distortion of lower symmetry was looked for, except any that an order of spins or orbitals brings, so the crystal may be unstable against one.", "The hull is built from a list of measured and predicted phases of these elements, in the same method. Most of those were relaxed by a learned potential and then loosely by DFT, which in a few left the potential's cell as it was.", "In our tests the cohesive energies of 22 transition metals missed by 0.4 eV per atom on average, and a compound carries its elements' errors in proportion.", "The states at the Fermi level are averaged over about 0.1 eV.", "A label such as Nb1 counts that element's sites, in the structure's order.", "The formation energy is relative to bcc Nb, ferromagnetic bcc Fe and fcc Al.", "Our list of phases has no other structure of this formula, so none was compared.", "The relaxed crystal is itself among the listed phases, one from the Materials Project.", "r²SCAN puts the magnetic metals Cr, Fe and Co too low in energy beside many of their compounds, so one that has been made can seem unstable, most of all where that element is among its competing phases. In our tests, the formation energies of CoSb, Co₂P, Zr₂Co, HfCo₂, FeGe, FeSi and Cr₃Si lay about 0.1 to 0.2 eV per atom above measured ones, but those of Pt's alloys with Cr or Fe (CrPt₃, FePt, FePt₃ and Fe₃Pt) lay about as far below.", "r²SCAN can give a metal moments that are too large, or that the real one lacks, and can choose the wrong order."], "caution": "Some of these results are doubtful; see the notes after them.", "structure": {"cell": {"a": 4.849, "c": 7.88}, "sites": [["Nb", "1a", 0, 0, 0], ["Nb", "1a", 0, 0, 0.3851], ["Nb", "1b", "1/3", "2/3", 0.5072], ["Fe", "1c", "2/3", "1/3", 0.4424], ["Fe", "1c", "2/3", "1/3", 0.942], ["Fe", "3d", 0.4972, 0.5028, 0.192], ["Fe", "3d", 0.8347, 0.1653, 0.6945], ["Al", "1b", "1/3", "2/3", 0.8828]], "relaxed_in": "r²SCAN", "before_relaxation": {"source": "a calculated one from the Materials Project", "space_group": "P3m1", "cell": {"a": 4.74, "c": 7.893}, "sites": [["Nb", "1a", 0, 0, 0], ["Nb", "1a", 0, 0, 0.3719], ["Nb", "1b", "1/3", "2/3", 0.5174], ["Fe", "1c", "2/3", "1/3", 0.4335], ["Fe", "1c", "2/3", "1/3", 0.9379], ["Fe", "3d", 0.4969, 0.5031, 0.1887], ["Fe", "3d", 0.8358, 0.1642, 0.6923], ["Al", "1b", "1/3", "2/3", 0.8799]]}}, "values": {"formation_energy_eV_per_atom": -0.068, "energy_above_hull_meV_per_atom": 42, "cohesive_energy_eV_per_atom": 5.09, "band_gap_eV": 0.0, "states_at_fermi_level_per_eV_per_atom": 0.76, "unenhanced_sommerfeld_coefficient_mJ_per_K2_per_mol_of_atoms": 1.79, "density_g_per_cm3": 7.79, "volume_Å3_per_atom": 13.37, "magnetic_order": "ferrimagnetic", "kind_of_order_is_decided_in_this_method": false, "net_moment_μB_per_formula_unit": 16.16, "dimensions_of_bonding": 3, "is_polar": true, "nearest_neighbours_Å": {"Fe–Fe": 2.38, "Nb–Fe": 2.78, "Fe–Al": 2.8}, "neighbours": {"Nb1": "12 Fe (3 at 2.78, 3 at 2.84 and 6 at 2.86 Å), 3 Al at 2.95 Å and 1 Nb at 3.03 Å", "Nb2": "12 Fe (3 at 2.81, 3 at 2.84 and 6 at 2.86 Å) and 4 Nb (3 at 2.96 and 1 at 3.03 Å)", "Nb3": "12 Fe (9 at 2.84 and 3 at 2.85 Å), 1 Al at 2.96 Å and 3 Nb at 2.96 Å", "Fe1": "6 Fe (3 at 2.43 and 3 at 2.44 Å) and 6 Nb (3 at 2.84 and 3 at 2.85 Å) [icosahedron]", "Fe2": "6 Fe (3 at 2.41 and 3 at 2.43 Å), 3 Nb at 2.84 Å and 3 Al at 2.84 Å [icosahedron]", "Fe3": "6 Fe (2 at 2.38, 2 at 2.43 and 2 at 2.47 Å), 1 Al at 2.80 Å and 5 Nb (1 at 2.84 and 4 at 2.86 Å) [icosahedron]", "Fe4": "6 Fe at 2.40 to 2.45 Å, 4 Nb (1 at 2.78, 1 at 2.81 and 2 at 2.84 Å) and 2 Al at 2.84 Å [icosahedron]", "Al": "12 Fe (3 at 2.80 and 9 at 2.84 Å) and 4 Nb (3 at 2.95 and 1 at 2.96 Å)"}, "lowest_mixture_of_other_formulas": [{"formula": "NbFe5", "space_group": "F-43m", "share_of_atoms": 0.5, "formation_energy_eV_per_atom": -0.019, "structure_is_from": "Alexandria"}, {"formula": "Nb2Fe3Al", "space_group": "P6_3/mmc", "share_of_atoms": 0.5, "formation_energy_eV_per_atom": -0.202, "structure_is_from": "Alexandria"}], "energy_above_that_mixture_meV_per_atom": 42}, "notes_on_the_results": {"notes": ["The magnetic order is undecided, since the lowest states are too close to rank with confidence."]}, "run_times": {"relaxation_and_ground_state": ["The learned potential PET-OMat, first guess at the structure, which DFT may not use (12 atoms): 9 s on 4 vCPUs (AMD EPYC).", "r²SCAN single point, 2 runs (12 atoms, spin-polarised): 41 s (75 k-points) and 51 s (320 k-points, light settings) on 4 vCPUs (Intel Xeon 6975P-C).", "r²SCAN relaxation, 4 runs (spin-polarised): from 69 s (12 atoms, 288 k-points, 7 steps) to 1.7 min (12 atoms, 288 k-points, 6 steps) on 4 vCPUs (Intel Xeon), summing to 5.6 min.", "r²SCAN single point, 24 runs: from 19 s (12 atoms, 320 k-points, spin-polarised, light settings) to 3.5 min (12 atoms, 800 k-points, spin-polarised) on 4 vCPUs, summing to 24 min.", "r²SCAN single point with band energies (12 atoms, 800 k-points, bands at 190 k-points, spin-polarised): 1.7 min on 4 vCPUs (Intel Xeon 6975P-C).", "Together these used 2.2 vCPU-hours."]}}